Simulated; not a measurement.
{"formula": "TlHSeO3", "space_group": "P-1", "property": "spin–orbit splittings at the band edges", "method": {"name": "r²SCAN with spin–orbit coupling", "program": "dft", "known_error": "In our tests on 11 semiconductors with no atom heavier than tellurium, r²SCAN's split-off energies were typically 5% under the measured ones (in Carrier and Wei, arXiv:cond-mat/0403409), while its gaps are usually too narrow, and its spin splittings have had only one test against measurement (Sakano et al., arXiv:1205.3005)."}, "notes": ["The bands, and so the gap, were made self-consistent with spin–orbit coupling, with no atom moved.", "The crystal has an inversion, which with time reversal keeps every level twofold, so no band's spins are split.", "Coordinates of k are in the reciprocal axes of the conventional cell.", "The remaining notes are on the crystal's structure and ground state.", "The gap in r²SCAN is typically 20 to 30% too narrow, by our tests.", "With spin–orbit coupling a gap in r²SCAN is usually too narrow, so it needn't be nearer the real one than the gap without."], "values": {"r²SCAN_gap_without_the_coupling_eV": 3.47, "r²SCAN_gap_with_the_coupling_eV": 3.31, "valence_top_at": "near k = (0.46, −0.46, 0)", "conduction_bottom_at": "near k = (0.53, 0.14, −0.21)", "valence_spin_splitting_meV": 0, "valence_spin_splitting_coefficient_α_eV_Å": 0, "conduction_spin_splitting_meV": 0, "conduction_spin_splitting_coefficient_α_eV_Å": 0}, "structure": {"cell": {"a": 5.221, "b": 5.946, "c": 6.668, "alpha": 109.4, "beta": 107.46, "gamma": 89.96}, "sites": [["Tl", "2i", 0.1416, 0.3527, 0.274], ["H", "2i", 0.2459, 0.8999, 0.4615], ["Se", "2i", 0.4448, 0.1749, 0.826], ["O", "2i", 0.2444, 0.8625, 0.1986], ["O", "2i", 0.2577, 0.901, 0.6147], ["O", "2i", 0.3392, 0.3853, 0.716]], "relaxed_in": "r²SCAN", "starting_structure": "a calculated one from the Open Quantum Materials Database"}, "ground_state": {"method": "r²SCAN", "program": "dft", "energy_above_hull_meV_per_atom": 0, "magnetic_order": "none"}, "notes_on_the_results": {"notes": ["Without the coupling, neither edge is a threefold level that lies clear of the other bands, so no split-off energy is given."]}, "run_times": {"this_property": ["r²SCAN+SOC single point with band energies (12 atoms, 60 k-points, with a search for the band edges over many further k-points): 16 s on 16 vCPUs (Intel Xeon)."]}}